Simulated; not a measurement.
{"material": "amorphous In₁₈Se₈₂", "family": "selector and phase-change alloys", "design": {"base": "Se", "second": "In", "second_percent": 18, "third": null, "third_percent": 0, "fourth": null, "fourth_percent": 0}, "nominal_atomic_percent": {"In": 18.0, "Se": 82.0}, "method": "One cell of this glass, which learned potentials quenched from the melt and DFT then relaxed. One cell's values scatter about the glass's. The melts were cooled under a load, which was chosen to bring six trial glasses near their measured densities. So fast a quench leaves more disorder than a real glass has, and the composition may really crystallise or unmix. VASP then calculated the cells in r²SCAN+rVV10 at one k-point, without spin. A cell counts as relaxed if no force is over 0.15 eV/Å. A learned potential proposes how the ions follow a strain or a field, and directions in which it slides are pinned. That can leave one cell's modulus a fifth too high. The moduli are Voigt's averages, an upper bound. Neighbours are counted within 0.4 Å of the sum of their covalent radii but not across four-membered rings, and their means are over the atoms. The mean bond length averages each kind of bond's median. The formation energy is from the elements' crystals and molecules, whose runs had their own cutoff and k-meshes, with no correction. The electrons' responses are plain r²SCAN's. The spectrum is of independent electrons on a finer mesh, with the empty bands raised by HSE06's shift. Tauc's line is fitted where α is 100,000 to 400,000 per cm. The index is at 1550 nm, from that spectrum alone. The index leaves out the defects' absorption, below the Tauc gap or under 0.25 eV in r²SCAN. A nearly gapless cell's index can be a fifth from the others'.", "check_against_measurements": {"summary": "Against measurements on chalcogenide films and glasses, this method's mean error, and its root-mean-square error in a change, were: density 3% low and 4% (32 cases, and 1 with no value); Young's modulus 14% low and 20% (32 cases); index 7% high and 11% (18 cases); dielectric constant κ 4% high and 24% (8 cases, and 2 with no value); Tauc gap 22% low and 29% (27 cases). Over amorphous materials of all sorts, they were 1% high and 2% for 50 bond lengths, and 1% high and 13% for 53 coordination numbers. Between like materials the Tauc gap did no better than predicting no change. There were too few cases to judge dielectric constant κ. No formation energy or thermal conductivity was compared.", "properties": {"density": {"bar": "met", "least_change_taken_as_resolved": "10%"}, "Young's modulus": {"bar": "missed, with an error in a change of 20%, against a bar of 13% and 44% for predicting no change", "least_change_taken_as_resolved": "22%"}, "refractive index": {"bar": "missed, with an error in a change of 11%, against a bar of 3.5% and 22% for predicting no change", "least_change_taken_as_resolved": "13%"}, "mean bond length": {"bar": "missed, with an error in a change of 2.7% among films, against a bar of 2% and 22% for predicting no change", "least_change_taken_as_resolved": "4%"}, "mean coordination number": {"bar": "missed, with an error in a change of 13% (15% among films), against a bar of 10% and 69% for predicting no change", "least_change_taken_as_resolved": "17%"}}, "failed": {"Tauc gap, between like materials": "an error in a change of 29%, against a bar of 9% and 24% for predicting no change"}}, "atoms_in_the_cell": {"In": 18, "Se": 82}, "density_g_per_cm3": 4.841, "youngs_modulus_gpa": 19.208, "mean_coordination": 2.72, "mean_bond_length_angstrom": 2.544, "formation_energy_ev_per_atom": -0.188, "bulk_modulus_gpa": 15.369, "shear_modulus_gpa": 7.435, "failures": [], "structure_from_the_learned_potential": {"cubic_cell_side_angstrom": 14.322, "positions_angstrom": {"In": [[1.922, 13.156, 12.328], [7.691, 0.93, 4.647], [6.935, 3.167, 0.369], [12.348, 7.575, 5.199], [3.795, 1.726, 12.543], [13.884, 1.75, 12.838], [9.176, 9.24, 6.296], [1.196, 0.22, 1.153], [10.405, 2.828, 1.443], [10.701, 3.769, 10.511], [4.683, 2.283, 6.415], [10.511, 7.562, 9.236], [6.885, 6.883, 7.245], [8.308, 2.441, 7.746], [11.105, 1.819, 5.091], [6.434, 4.794, 11.168], [13.529, 4.667, 2.687], [12.581, 1.45, 8.858]], "Se": [[7.7, 5.598, 0.877], [12.596, 5.383, 0.253], [1.431, 6.881, 10.415], [6.007, 4.923, 3.674], [1.198, 10.448, 0.542], [7.205, 12.782, 1.507], [14.105, 7.399, 8.797], [11.451, 7.018, 11.599], [0.649, 7.058, 2.496], [2.323, 1.142, 6.545], [8.93, 9.608, 1.411], [4.424, 13.742, 3.941], [10.871, 5.146, 8.21], [5.183, 7.929, 1.854], [1.688, 1.143, 11.121], [11.741, 8.969, 7.348], [6.843, 10.608, 0.74], [4.157, 5.944, 2.582], [1.992, 11.347, 5.358], [4.513, 12.76, 10.812], [11.731, 5.232, 4.466], [10.693, 12.475, 9.951], [7.619, 4.718, 8.841], [0.837, 2.723, 0.575], [0.671, 7.578, 12.531], [4.295, 3.008, 0.537], [8.32, 12.323, 9.834], [6.526, 0.635, 7.213], [13.171, 12.932, 6.758], [5.159, 10.67, 6.861], [10.619, 13.894, 13.731], [5.001, 9.05, 9.868], [13.064, 12.453, 2.708], [3.839, 4.426, 11.549], [11.441, 10.451, 10.814], [7.07, 7.105, 12.158], [13.28, 3.226, 10.716], [5.012, 8.227, 12.072], [6.441, 9.169, 5.567], [0.945, 10.955, 11.432], [10.006, 8.798, 13.841], [0.729, 7.589, 4.736], [1.704, 2.995, 7.835], [9.964, 1.453, 9.526], [3.107, 9.612, 6.584], [0.508, 5.575, 13.748], [11.014, 1.876, 13.352], [8.267, 13.79, 13.238], [8.217, 1.441, 1.823], [2.131, 10.674, 9.41], [9.814, 5.423, 12.23], [1.498, 3.972, 3.978], [1.387, 5.295, 5.828], [5.641, 0.508, 11.118], [3.475, 13.863, 0.011], [3.842, 9.422, 3.097], [3.292, 11.028, 1.518], [10.234, 10.949, 4.602], [13.287, 5.383, 7.782], [3.018, 12.742, 8.869], [8.859, 3.28, 5.342], [6.514, 12.668, 3.854], [8.678, 6.86, 5.335], [4.548, 7.172, 8.58], [4.073, 5.154, 13.856], [9.73, 5.278, 2.07], [8.276, 8.744, 8.787], [9.819, 13.938, 5.432], [5.128, 4.863, 5.86], [14.139, 10.916, 6.273], [5.123, 1.684, 3.763], [12.386, 2.026, 2.826], [13.919, 10.294, 2.279], [0.582, 13.646, 3.511], [7.504, 2.701, 12.205], [11.582, 10.463, 13.186], [3.781, 3.721, 8.629], [13.661, 13.416, 9.045], [11.239, 9.179, 3.418], [7.931, 11.798, 12.065], [13.056, 2.511, 6.611], [13.849, 13.552, 13.65]]}}, "structure_relaxed_by_dft": {"cubic_cell_side_angstrom": 14.31, "positions_angstrom": {"In": [[2.015, 13.154, 12.247], [7.557, 0.894, 4.681], [6.892, 3.254, 0.409], [12.394, 7.372, 5.161], [3.829, 1.78, 12.539], [13.824, 1.689, 12.68], [9.357, 9.376, 6.42], [1.14, 0.229, 1.109], [10.33, 2.749, 1.346], [10.725, 3.737, 10.419], [4.661, 2.32, 6.467], [10.569, 7.59, 9.324], [6.729, 6.83, 7.611], [8.271, 2.457, 7.744], [10.968, 1.614, 5.128], [6.348, 4.805, 11.274], [13.683, 3.761, 2.793], [12.61, 1.387, 8.733]], "Se": [[7.831, 5.73, 0.862], [13.381, 6.297, 1.241], [1.396, 6.761, 10.448], [6.047, 4.847, 3.796], [1.043, 10.461, 0.463], [7.022, 12.812, 1.461], [14.161, 7.343, 8.725], [11.568, 6.92, 11.635], [0.99, 7.428, 2.448], [2.337, 1.092, 6.577], [8.836, 9.649, 1.217], [4.18, 13.866, 4.02], [10.815, 5.187, 8.146], [5.258, 7.978, 1.949], [1.737, 1.186, 11.08], [11.808, 8.861, 7.313], [6.718, 10.633, 0.661], [4.327, 5.896, 2.572], [2.149, 11.193, 5.228], [4.562, 12.786, 10.769], [11.748, 5.021, 4.146], [10.688, 12.409, 9.785], [7.707, 4.765, 8.974], [0.68, 2.801, 0.501], [0.677, 7.819, 12.385], [4.266, 3.043, 0.608], [8.297, 12.302, 9.821], [6.47, 0.642, 7.286], [13.202, 12.774, 6.645], [5.333, 10.463, 6.982], [10.6, 13.859, 13.689], [5.047, 8.932, 10.398], [13.039, 12.558, 2.718], [3.748, 4.459, 11.605], [11.539, 10.42, 10.664], [7.055, 6.966, 12.662], [13.309, 3.216, 10.565], [4.937, 8.076, 12.567], [6.688, 9.943, 5.162], [1.019, 10.95, 11.312], [9.932, 8.865, 13.632], [0.758, 7.49, 4.755], [1.653, 3.0, 7.759], [9.964, 1.415, 9.46], [3.263, 9.477, 6.462], [0.331, 5.766, 13.683], [10.941, 1.846, 13.225], [8.225, 13.766, 13.239], [8.131, 1.485, 1.848], [2.275, 10.638, 9.321], [9.976, 5.294, 12.29], [1.736, 3.876, 3.91], [1.401, 5.029, 5.857], [5.671, 0.536, 11.146], [3.467, 13.918, 0.031], [3.651, 9.4, 3.024], [3.155, 11.006, 1.407], [10.244, 10.743, 4.39], [13.218, 5.412, 7.645], [3.101, 12.731, 8.777], [8.832, 3.243, 5.316], [6.242, 12.736, 3.822], [7.64, 7.642, 5.214], [4.489, 7.162, 8.954], [4.024, 5.207, 13.941], [10.021, 5.34, 1.828], [8.275, 8.78, 8.81], [9.63, 13.758, 5.363], [5.095, 4.914, 5.992], [14.272, 10.805, 6.208], [5.058, 1.774, 3.789], [12.156, 1.575, 2.746], [13.864, 10.41, 2.305], [0.61, 13.748, 3.519], [7.519, 2.736, 12.254], [11.617, 10.454, 13.028], [3.677, 3.77, 8.689], [13.677, 13.348, 8.943], [10.974, 8.702, 3.416], [7.922, 11.762, 12.055], [12.999, 2.445, 6.442], [13.854, 13.514, 13.545]]}}, "run_times": ["melt and quench on a learned NEP in LAMMPS, and an anneal on PET-MAD-S 1.6, 6 runs (100 atoms): 984 to 1,421 s each on 4 vCPUs (AMD EPYC).", "r²SCAN+rVV10 relaxation in VASP, 6 runs (100 atoms): 787 to 3,751 s each on 16 vCPUs (AMD EPYC, Intel Xeon).", "a step, with no result, 4 runs: 110 to 137 s each on 16 vCPUs (AMD EPYC).", "r²SCAN+rVV10 elastic constants in VASP, 6 runs (100 atoms): 1,132 to 1,621 s each on 16 vCPUs (AMD EPYC).", "HSE06 levels in VASP, 4 runs (100 atoms): 214 to 349 s each on 16 vCPUs (AMD EPYC).", "r²SCAN optical spectrum in VASP, 4 runs (100 atoms): 501 to 718 s each on 16 vCPUs (AMD EPYC, Intel Xeon)."]}